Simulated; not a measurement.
{"formula": "La2Cu6P3", "space_group": "P-62m", "property": "optical response and colour of a metal", "method": {"name": "r²SCAN", "program": "dft", "known_error": "In our tests on 21 metals, its reflectance near 633 nm missed the measured one by 4 percentage points in the median, but by 19 to 28 in copper, TiN and AuAl₂, and in an earlier test by 38 in VN."}, "notes": ["The spectrum is that of independent particles, without local fields or spin–orbit coupling. The free electrons' damping isn't calculated, but taken as 0.1 eV. The transitions between bands are smeared by 0.1 eV, and their lifetimes, which would smooth peaks and dips, are left out.", "A reflectance is a flat surface's at normal incidence, and the colour is that of its mirror reflection in daylight. They and ε are means over polarisations. The film is free-standing and has that mean ε, and the sunlight is AM1.5G. The sphere is far smaller than the wavelength, and a value for a range is a mean over photon energy. The dip is the lowest clear local minimum from 390 to 750 nm, and its place is only rough.", "r²SCAN puts the filled d bands of Cu too high, so any transitions from them begin too low, in a true metal by some tenths of an eV. r²SCAN misplaces the f levels of La, so the transitions from or to them are unreliable.", "The lowest plasmon is taken as the first energy at which ε₁ rises through zero with an ε₂ under 2, or under 5 if that zero is sharp. The strongest peak of energy loss can lie far higher. Over 8 eV ε₁ often grazes zero, so the plasmon can be many eV wide, and another zero could have counted. Its energy hasn't been tested against measurement."], "structure": {"cell": {"a": 7.225, "c": 3.995}, "sites": [["La", "2c", "1/3", "2/3", 0], ["Cu", "3f", 0.1939, 0, 0], ["Cu", "3g", 0.7204, 0, 0.5], ["P", "3g", 0.3613, 0, 0.5]], "relaxed_in": "r²SCAN", "starting_structure": "a calculated one from the Alexandria database"}, "values": {"unscreened_plasma_energy_of_free_electrons_eV": 3.27, "least_unscreened_plasma_energy_over_polarisations_eV": 3.12, "polarisation_of_plasmon_and_onset": "along c", "lowest_plasmon_eV": 14.97, "interband_onset_eV": null, "reflectance_percent": {"450 nm": 45, "550 nm": 44, "633 nm": 43, "650 nm": 42}, "permittivity_at_633_nm": {"ε1": 6.9, "ε2": 14}, "dip_in_reflectance": {"wavelength_nm": 720, "reflectance_percent": 41}, "interband_ε2": {"0.5 eV": 48, "0.75 eV": 17, "1 eV": 13, "1.25 eV": 16, "1.5 eV": 16, "2 eV": 14, "3 eV": 14, "5 eV": 8.2}, "colour_CIELAB": {"L*": 72, "a*": 1, "b*": -1, "C*": 1}, "sunlight_absorbed_by_an_opaque_piece_percent": 52, "daylight_through_a_10_nm_film_percent": 31, "width_of_hyperbolic_range_eV": 0.0, "absorption_of_a_small_sphere_in_water_um2_per_um3": {"400 to 700 nm": 14, "700 to 1350 nm": 7.7}, "mean_interband_ε2_from_800_to_2500_nm": 19}, "ground_state": {"method": "r²SCAN", "program": "dft", "energy_above_hull_meV_per_atom": 60, "magnetic_order": "none"}, "notes_on_the_results": {"notes": ["The free electrons' plasma energy is 3.27 eV (3.1 across c and 3.6 along c). The plasmon is given for light polarised along c, where the crystal conducts best. That polarisation's ε₁ first rises through zero at 0.89 eV, but with an ε₂ of 13 that is too damped to count as a plasmon. The lowest zero that is sharp, or has little loss, is the plasmon at 14.97 eV.", "For light polarised along c, the ε₂ of the transitions between bands is already over 1 at 0.3 eV, the lowest energy that is looked at, so no onset is given. A clear window, in which it stays under 1 just above the plasmon, is looked for only where the plasmon lies under 5 eV.", "At 633 nm, depending on the polarisation, it reflects 40% across c and 49% along c, a contrast of 10 points by the unrounded values.", "The absorption of a small sphere of it in water has no strong, clear peak between 0.5 and 5 eV, but rises to 54 μm² per μm³ by 5 eV. The sphere's plasmon needs ε₁ near −3.5 and a small ε₂.", "From 3.07 eV to 3.61 eV, ε₁ is negative for one polarisation and positive for another, and that is the widest of several such stretches. But to count as hyperbolic it has to be larger in size than ε₂ in both, and no such range is 0.05 eV wide. Within that stretch it comes nearest at 3.31 eV, where ε is −1.8 + 12i across c and 1.7 + 11i along c."]}, "run_times": {"this_property": ["r²SCAN single point with independent-particle optics (11 atoms, 396 k-points, 156 bands, k·p interpolation between the k-points): 2.0 min on 4 vCPUs (AMD EPYC)."]}}